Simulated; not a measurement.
{"formula": "SrMg2", "space_group": "Imma", "property": "Bader charges", "method": {"name": "r²SCAN, with Bader's analysis of the density", "program": "our DFT code", "known_error": "In our tests on over 100 crystals, our DFT code's and VASP's mean charges of an element differed by 0.01 e in the median, and by about 0.3 e at most, in perchlorates, where our DFT code's match a calculation with all the electrons."}, "notes": ["A Bader charge is not an oxidation state: in a salt it's usually smaller, and in an alloy it also counts how the atoms share the space.", "Our own script averages the atoms' charges, and gives any maximum of the density on a bond between two like atoms of a non-metal or metalloid to those atoms.", "Electrons between the atoms, as in an electride, count as an atom's unless the density has a maximum there."], "caution": "The crystal's structure or ground state is in some doubt; see the notes after the results.", "values": {"mean_charges_e": {"Sr": 1.23, "Mg": -0.62}, "mean_basin_volumes_Å3": {"Sr": 25.1, "Mg": 37.1}}, "structure": {"cell": {"a": 5.348, "b": 8.492, "c": 8.744}, "sites": [["Sr", "4e", 0, 0.25, 0.0552], ["Mg", "8h", 0, 0.0658, 0.664]], "relaxed_in": "r²SCAN", "starting_structure": "a calculated one from the Alexandria database"}, "ground_state": {"method": "r²SCAN", "program": "our DFT code", "energy_above_hull_meV_per_atom": 73, "magnetic_order": "none"}, "notes_on_the_results": {"notes": ["The remaining notes are on the crystal's structure and ground state.", "The crystal lies 73 meV per atom above another structure of this formula, one from the Materials Project in space group P6_3/mmc."]}, "run_times": {"this_property": ["Our DFT code, r²SCAN single point with Bader charges (6 atoms, 500 k-points): 20 s on 4 vCPUs (Intel Xeon)."]}}